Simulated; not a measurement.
{"formula": "Sr4Au9Al13", "space_group": "P-6m2", "property": "electric field gradients and quadrupole couplings", "method": {"name": "r²SCAN", "program": "dft", "known_error": "These runs use's own PAW data, which differ from the ground state's."}, "notes": ["The gradients are for atoms at rest. Vzz is the tensor's principal value of largest size. A coupling is the size of eQVzz/h, for the isotope's tabulated quadrupole moment Q (Stone, IAEA, INDC(NDS)-0833, 2021). A site's number counts its element's sites in the structure's order.", "Spin–orbit coupling is left out, which can move the gradients at and beside Au. In our tests it moved some heavy elements' by next to nothing, and Bi's in Bi₂Se₃ by over half."], "caution": "Some of these results are doubtful; see the notes after them.", "structure": {"cell": {"a": 11.806, "c": 4.284}, "sites": [["Sr", "1a", 0, 0, 0], ["Sr", "3k", 0.4623, 0.5377, 0.5], ["Au", "3j", 0.2081, 0.7919, 0], ["Au", "3j", 0.5818, 0.4182, 0], ["Au", "3k", 0.874, 0.126, 0.5], ["Al", "1c", "1/3", "2/3", 0], ["Al", "3k", 0.134, 0.866, 0.5], ["Al", "3k", 0.7479, 0.2521, 0.5], ["Al", "6l", 0.3223, 0.0438, 0]], "relaxed_in": "r²SCAN", "starting_structure": "a guess, made by putting other elements into another crystal's structure, and relaxing or resizing it with learned potentials"}, "values": {"sites": {"Sr1": {"Vzz_1e21_V_per_m2": -5.39, "asymmetry": 0.0, "isotope": "87Sr", "quadrupole_coupling_size_MHz": 39.8, "highest_NQR_line_MHz": 6.63}, "Sr2": {"Vzz_1e21_V_per_m2": -3.0, "asymmetry": 0.6, "isotope": "87Sr", "quadrupole_coupling_size_MHz": 22.1, "highest_NQR_line_MHz": 3.57}, "Au1": {"Vzz_1e21_V_per_m2": -9.17, "asymmetry": 0.6, "Vzz_axis": "at right angles to c (towards a neighbouring Al)", "isotope": "197Au", "quadrupole_coupling_size_MHz": 121, "highest_NQR_line_MHz": 64.2}, "Au2": {"Vzz_1e21_V_per_m2": 5.83, "asymmetry": 0.49, "Vzz_axis": "at right angles to c", "isotope": "197Au", "quadrupole_coupling_size_MHz": 77.1, "highest_NQR_line_MHz": 40.1}, "Au3": {"Vzz_1e21_V_per_m2": -10.7, "asymmetry": 0.07, "Vzz_axis": "along c", "isotope": "197Au", "quadrupole_coupling_size_MHz": 141, "highest_NQR_line_MHz": 70.8}, "Al1": {"Vzz_1e21_V_per_m2": 5.15, "asymmetry": 0.0, "isotope": "27Al", "quadrupole_coupling_size_MHz": 18.3, "highest_NQR_line_MHz": 5.48}, "Al2": {"Vzz_1e21_V_per_m2": -0.75, "asymmetry": 0.86, "isotope": "27Al", "quadrupole_coupling_size_MHz": 2.66, "highest_NQR_line_MHz": 0.719}, "Al3": {"Vzz_1e21_V_per_m2": -0.73, "asymmetry": 0.48, "isotope": "27Al", "quadrupole_coupling_size_MHz": 2.6, "highest_NQR_line_MHz": 0.747}, "Al4": {"Vzz_1e21_V_per_m2": -1.43, "asymmetry": 0.29, "isotope": "27Al", "quadrupole_coupling_size_MHz": 5.07, "highest_NQR_line_MHz": 1.5}}}, "ground_state": {"method": "r²SCAN", "program": "dft", "energy_above_hull_meV_per_atom": 0, "magnetic_order": "none"}, "notes_on_the_results": {"notes": ["At Au1, a coarser mesh of k-points changes the gradient by 17%.", "At Au2, a coarser mesh of k-points changes the gradient by 19%.", "At Au3, a coarser mesh of k-points changes the gradient by 6%.", "By Löwdin's projections in the DFT code, Au1's d orbitals hold 9.54 electrons, and dxy + dx²−y² − (dxz + dyz)/2 − dz² is +0.02, with z along the axis of Vzz; Au2's d orbitals hold 9.58 electrons, and dxy + dx²−y² − (dxz + dyz)/2 − dz² is −0.05, with z along the axis of Vzz; Au3's d orbitals hold 9.52 electrons, and dxy + dx²−y² − (dxz + dyz)/2 − dz² is +0.02, with z along the axis of Vzz. These counts move charge from anions to cations, so they compare only between sites with like neighbours, and to about 0.03 electron. A positive imbalance makes Vzz more positive, but uneven p orbitals, which aren't counted, often outweigh it.", "The gradient at Au1, Au2 and Au3 is less sure than the known error says. Those of linear gold(I) were 11 to 38% too small, and those of square-planar gold(III) up to 1.9 mm/s off, most of all where the measured one is near zero.", "At Sr1, Sr2, Al1, Al2, Al3 and Al4, a coarser mesh of k-points may change the gradient by up to a quarter, or by 0.04 × 10²¹ V/m² where it is small.", "Where the asymmetry is near 1, Vzz's sign and axis say little."]}, "run_times": {"this_property": ["r²SCAN single point with electric field gradients (26 atoms, 300 k-points): 77 s on 4 vCPUs (Intel Xeon).", "r²SCAN single point with electric field gradients on a coarser k-mesh as a check (26 atoms, 160 k-points): 44 s on 4 vCPUs (Intel Xeon).", "r²SCAN single point (26 atoms, 300 k-points): 91 s on 16 vCPUs (Intel Xeon).", "Together these used 32 vCPU-minutes."]}}